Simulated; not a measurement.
{"material": "amorphous SiO₂/largely crystalline HfO₂ with an oxide layer of 75% La and 25% B", "family": "dipole layers between amorphous silica and largely crystalline hafnia", "design": {"dopant": "B", "codopant": "La", "share": 75}, "added_cations_1e14_per_cm2": {"B": 1.81, "La": 5.44}, "method": "Learned potentials made this structure. NEP89 quenched the two films, and PET-MAD relaxed them, and then, with every mass set to 25 u, melted the middle of the stack at 5000 K, held it at 3200 K for 4.5 ps, cooled it to 1400 K in 9 ps and then to 100 K, and relaxed it. r²SCAN at 500 eV (PAW, Γ point, dipole correction) then relaxed it for up to 12 steps, towards 0.12 eV/Å. Atoms tagged 0 stayed where the potentials put them, and those tagged 2 moved as one body. The undoped stacks' and crystalline oxides' values were calculated beforehand in the DFT code, with the same PAW files. A threshold shift is the vacuum step of a blank, which is the same stack with a layer of HfO₂, less this stack's.", "check_against_measurements": "This method missed its check: for six elements, differences between mean shifts were 0.32 V off, where 0.25 was allowed and predicting no change gives 0.44. That supports a large change's direction, and not its size. The other quantities are unchecked.", "limits": "There is no silicon channel, gate metal or fixed charge, and the layer was put at the interface by hand. The potentials have no explicit long-range electrostatics. PET-MAD's energies favour large dipoles more than r²SCAN's do, so it probably exaggerates differences between layers. The slab's free faces can set its gap. The melt's height is fixed by an assumed volume for each oxide, which the added thickness mostly repeats.", "note": "This is one small glass. Its step scatters from glass to glass by 0.6 to 1.2 V, depending on the layer, so only the mean of many is a prediction. A state's shares are as the DFT code divides it among the atoms, and another division would give other shares.", "zero_of_the_shifts": "The blank only adds HfO₂ to HfO₂, which should shift nothing, yet its vacuum step lies 0.26 ± 0.05 V from that of the stack with no layer, for an unknown cause. So the zero of these shifts is unsure by about that much, and those from the blank were mostly more negative than the measured ones.", "threshold_shift_of_all_cells_V": {"mean": -0.609, "standard_error": 0.068, "cells": 127, "mean_from_the_stack_with_no_layer": -0.345}, "r2SCAN": {"vacuum_step_hafnia_less_silica_eV": -0.199, "slab_gap_eV": 4.053, "highest_filled_state_shares": {"O": 0.94, "Si": 0.0, "Hf": 0.06, "La": 0.0, "B": 0.0}, "lowest_empty_state_shares": {"O": 0.43, "Si": 0.01, "Hf": 0.53, "La": 0.04, "B": 0.0}, "threshold_shift_V": -0.947, "largest_force_left_eV_per_angstrom": 0.065, "dopants": {"B": {"effective_coordination_number": 2.94, "oxygen_bond_angstrom": 1.37, "share_of_its_oxygens_on_Si": 0.5, "share_of_its_oxygens_on_Hf": 0.33}, "La": {"effective_coordination_number": 4.73, "oxygen_bond_angstrom": 2.388, "share_of_its_oxygens_on_Si": 0.37, "share_of_its_oxygens_on_Hf": 0.74}}, "Si_O_Si_bridges": 41, "oxygens_on_one_Si": 14, "O_O_bonds": 0}, "structure_from_the_learned_potentials": {"cell_angstrom": [10.5, 10.5, 29.0], "elements": "O O O O O O O O O Si O O Si Si O Si Si Si O O O O O O O Si O O O O O Si O O O O O O O O O O Si Si Si O Si O O O Si O O O Si Si O O Si Si Si O Si O Si Si O O Si O Si Si O Hf O O Hf Hf Hf O O Hf Hf O O O O Hf O O O O Hf Hf Hf Hf Hf O O O O Hf Hf O O O Hf O Hf O O O Hf Hf O O Hf O O Hf O Hf O O O Hf Hf O O O O O O Hf O O O O O O O O O O La O La B O O O O O O O La B O O O La La O La", "tags": "01101110110101000101001000100111001000011100110111111101000100000100111121112212122111121122111111222112222212221121222222121221111122122212111111111111111111111111", "positions_angstrom": [[2.528, 2.356, 7.676], [4.188, 8.93, 12.704], [9.274, 10.022, 10.923], [9.384, 2.866, 5.403], [3.031, 0.087, 10.798], [2.601, 2.376, 12.168], [10.113, 8.544, 12.846], [5.701, 1.542, 8.062], [5.457, 1.618, 10.847], [1.753, 7.345, 9.848], [9.777, 0.232, 5.673], [0.174, 7.633, 10.208], [1.121, 2.605, 8.45], [9.951, 10.117, 12.409], [4.651, 5.591, 5.134], [5.046, 5.304, 8.288], [5.757, 1.38, 6.449], [8.531, 9.659, 9.526], [10.267, 6.33, 7.489], [9.32, 0.308, 13.733], [6.161, 8.542, 7.791], [0.676, 4.146, 8.294], [7.316, 2.975, 9.728], [8.3, 8.687, 6.122], [2.06, 7.514, 8.274], [2.782, 2.344, 6.058], [7.421, 4.83, 13.5], [6.246, 7.569, 5.348], [6.214, 5.723, 7.256], [7.629, 8.268, 9.738], [10.085, 5.981, 12.344], [10.449, 6.1, 10.781], [2.756, 3.814, 5.37], [6.211, 10.37, 5.974], [7.464, 0.362, 9.39], [10.495, 1.789, 7.609], [9.468, 9.701, 8.128], [2.093, 6.323, 5.964], [4.251, 1.66, 5.836], [2.859, 7.994, 10.743], [1.284, 2.019, 9.95], [5.15, 9.099, 10.21], [6.706, 8.83, 6.294], [8.045, 3.649, 5.99], [3.848, 9.228, 11.193], [5.07, 0.81, 13.482], [3.29, 5.213, 5.952], [7.792, 7.166, 12.43], [0.835, 0.436, 12.128], [5.153, 6.665, 9.283], [5.785, 1.866, 12.493], [5.335, 4.161, 9.4], [5.684, 4.881, 18.222], [1.568, 5.757, 10.46], [1.117, 7.121, 7.003], [7.866, 7.41, 15.762], [1.428, 1.684, 5.409], [7.371, 4.934, 5.162], [9.78, 4.975, 8.255], [1.955, 1.227, 11.242], [6.162, 5.963, 5.651], [6.855, 2.518, 6.013], [9.676, 9.382, 6.557], [8.59, 4.231, 7.43], [10.389, 1.69, 5.977], [6.031, 8.091, 9.311], [3.717, 4.89, 7.482], [0.492, 8.458, 6.312], [6.877, 5.799, 12.346], [9.447, 5.281, 9.817], [6.439, 1.576, 9.521], [9.278, 7.208, 13.129], [3.596, 9.086, 23.866], [0.351, 3.151, 17.266], [8.489, 0.721, 17.807], [5.108, 3.286, 13.092], [1.847, 2.685, 23.436], [1.847, 7.934, 23.434], [4.117, 3.825, 18.101], [7.098, 6.645, 23.803], [0.044, 9.347, 16.546], [3.596, 5.27, 22.336], [5.347, 7.933, 23.435], [5.368, 2.033, 17.889], [7.371, 1.942, 12.541], [7.364, 1.276, 15.599], [3.613, 0.125, 19.948], [0.1, 0.02, 22.335], [4.124, 3.834, 15.986], [6.535, 6.636, 15.393], [0.094, 3.835, 23.86], [5.345, 9.4, 22.046], [1.771, 1.95, 19.794], [5.251, 1.24, 19.779], [1.705, 5.813, 19.232], [8.758, 4.264, 19.59], [7.262, 2.476, 17.212], [3.813, 2.688, 19.854], [0.098, 6.646, 23.802], [3.598, 1.395, 23.808], [1.847, 4.149, 22.044], [9.03, 0.07, 15.855], [0.064, 7.299, 16.823], [8.849, 9.404, 22.042], [1.849, 1.423, 21.854], [8.85, 6.675, 21.848], [8.847, 2.683, 23.429], [0.098, 9.087, 23.86], [8.879, 0.979, 19.726], [7.094, 3.834, 23.856], [5.343, 1.421, 21.848], [7.098, 1.394, 23.799], [5.573, 4.943, 14.753], [2.297, 5.292, 15.574], [5.347, 6.672, 21.851], [8.858, 3.849, 17.615], [5.345, 2.684, 23.43], [8.846, 4.152, 22.041], [8.852, 1.424, 21.846], [0.096, 5.269, 22.334], [1.849, 6.671, 21.851], [7.097, 0.018, 22.334], [0.225, 0.267, 20.197], [3.597, 3.836, 23.862], [7.61, 9.001, 15.526], [7.096, 5.269, 22.334], [3.597, 0.018, 22.34], [10.5, 5.269, 20.159], [1.611, 1.396, 17.894], [7.536, 2.609, 19.509], [3.549, 5.573, 20.086], [7.28, 5.4, 20.238], [1.85, 9.398, 22.042], [8.848, 7.936, 23.431], [2.9, 4.81, 13.74], [3.596, 6.644, 23.806], [0.097, 1.394, 23.806], [5.344, 4.15, 22.04], [1.273, 7.628, 18.425], [7.097, 9.085, 23.859], [7.004, 0.113, 20.204], [3.446, 10.465, 15.718], [1.471, 3.448, 15.627], [0.599, 5.315, 17.299], [5.562, 6.715, 19.454], [9.93, 1.916, 15.939], [3.576, 4.606, 11.75], [6.606, 4.077, 10.037], [10.26, 2.658, 19.485], [9.138, 6.972, 14.736], [5.331, 6.001, 12.775], [6.851, 3.773, 15.727], [4.103, 6.52, 15.478], [4.359, 7.977, 17.416], [3.21, 5.841, 17.495], [2.352, 9.722, 17.579], [3.965, 6.847, 16.81], [8.554, 7.124, 17.192], [1.334, 6.988, 15.358], [1.973, 3.783, 18.663], [3.231, 2.045, 14.55], [5.117, 9.233, 14.687], [6.972, 5.065, 10.886], [8.55, 2.855, 14.111]]}, "structure_after_r2SCAN": {"cell_angstrom": [10.5, 10.5, 29.0], "elements": "O O O O O O O O O Si O O Si Si O Si Si Si O O O O O O O Si O O O O O Si O O O O O O O O O O Si Si Si O Si O O O Si O O O Si Si O O Si Si Si O Si O Si Si O O Si O Si Si O Hf O O Hf Hf Hf O O Hf Hf O O O O Hf O O O O Hf Hf Hf Hf Hf O O O O Hf Hf O O O Hf O Hf O O O Hf Hf O O Hf O O Hf O Hf O O O Hf Hf O O O O O O Hf O O O O O O O O O O La O La B O O O O O O O La B O O O La La O La", "tags": "01101110110101000101001000100111001000011100110111111101000100000100111121112212122111121122111111222112222212221121222222121221111122122212111111111111111111111111", "positions_angstrom": [[2.528, 2.356, 7.676], [4.064, 9.017, 12.662], [9.324, 9.938, 10.849], [9.384, 2.866, 5.403], [3.083, 0.062, 10.57], [2.692, 2.244, 12.121], [10.224, 8.452, 12.783], [5.701, 1.542, 8.062], [5.466, 1.62, 10.8], [1.791, 7.304, 9.841], [9.777, 0.232, 5.673], [0.213, 7.571, 10.206], [1.121, 2.605, 8.45], [10.06, 10.002, 12.289], [4.651, 5.591, 5.134], [5.046, 5.304, 8.288], [5.757, 1.38, 6.449], [8.525, 9.611, 9.499], [10.267, 6.33, 7.489], [9.404, 0.244, 13.544], [6.161, 8.542, 7.791], [0.676, 4.146, 8.294], [7.367, 2.94, 9.653], [8.3, 8.687, 6.122], [2.06, 7.514, 8.274], [2.782, 2.344, 6.058], [7.572, 4.761, 13.294], [6.246, 7.569, 5.348], [6.214, 5.723, 7.256], [7.65, 8.207, 9.691], [10.192, 5.88, 12.318], [10.524, 6.028, 10.757], [2.756, 3.814, 5.37], [6.211, 10.37, 5.974], [7.458, 0.312, 9.377], [10.495, 1.789, 7.609], [9.468, 9.701, 8.128], [2.093, 6.323, 5.964], [4.251, 1.66, 5.836], [2.907, 7.958, 10.696], [1.296, 2.032, 9.946], [5.212, 9.062, 10.238], [6.706, 8.83, 6.294], [8.045, 3.649, 5.99], [3.849, 9.225, 11.124], [5.257, 0.736, 13.42], [3.29, 5.213, 5.952], [7.919, 7.128, 12.313], [0.955, 0.273, 11.987], [5.134, 6.653, 9.266], [5.897, 1.822, 12.43], [5.38, 4.122, 9.329], [5.904, 4.802, 17.838], [1.632, 5.7, 10.39], [1.117, 7.121, 7.003], [7.957, 7.329, 15.656], [1.428, 1.684, 5.409], [7.371, 4.934, 5.162], [9.78, 4.975, 8.255], [2.03, 1.154, 11.153], [6.162, 5.963, 5.651], [6.855, 2.518, 6.013], [9.676, 9.382, 6.557], [8.59, 4.231, 7.43], [10.389, 1.69, 5.977], [6.045, 8.06, 9.304], [3.717, 4.89, 7.482], [0.492, 8.458, 6.312], [6.998, 5.761, 12.197], [9.476, 5.245, 9.818], [6.464, 1.552, 9.504], [9.38, 7.123, 13.059], [3.834, 8.886, 23.487], [0.552, 3.041, 16.957], [8.597, 0.598, 17.502], [5.202, 3.235, 13.018], [2.084, 2.486, 23.056], [2.085, 7.734, 23.054], [4.297, 3.779, 17.896], [7.336, 6.445, 23.423], [0.152, 9.233, 16.383], [3.834, 5.07, 21.956], [5.585, 7.734, 23.055], [5.52, 1.969, 17.572], [7.477, 1.921, 12.346], [7.583, 1.244, 15.318], [3.885, -0.09, 19.587], [0.338, -0.179, 21.956], [4.203, 3.801, 15.752], [6.642, 6.557, 15.25], [0.332, 3.636, 23.48], [5.583, 9.201, 21.667], [1.965, 1.88, 19.478], [5.471, 1.087, 19.422], [1.926, 5.722, 18.982], [8.986, 4.116, 19.259], [7.417, 2.401, 16.94], [4.004, 2.522, 19.569], [0.335, 6.447, 23.423], [3.836, 1.196, 23.429], [2.085, 3.95, 21.665], [9.189, -0.044, 15.629], [0.163, 7.198, 16.647], [9.087, 9.205, 21.663], [2.087, 1.223, 21.475], [9.088, 6.476, 21.469], [9.084, 2.484, 23.049], [0.336, 8.888, 23.48], [9.096, 0.826, 19.379], [7.332, 3.634, 23.476], [5.581, 1.222, 21.469], [7.336, 1.195, 23.42], [5.704, 4.849, 14.581], [2.384, 5.269, 15.327], [5.584, 6.473, 21.471], [9.059, 3.724, 17.285], [5.583, 2.484, 23.05], [9.084, 3.953, 21.662], [9.09, 1.225, 21.467], [0.334, 5.07, 21.954], [2.087, 6.472, 21.471], [7.335, -0.182, 21.954], [0.467, 0.108, 19.796], [3.835, 3.637, 23.482], [7.722, 8.911, 15.368], [7.334, 5.07, 21.954], [3.835, -0.181, 21.96], [10.716, 5.111, 19.826], [1.852, 1.343, 17.568], [7.734, 2.47, 19.196], [3.827, 5.354, 19.711], [7.502, 5.241, 19.877], [2.088, 9.198, 21.663], [9.086, 7.737, 23.051], [2.883, 4.898, 13.453], [3.834, 6.445, 23.426], [0.335, 1.195, 23.426], [5.582, 3.951, 21.66], [1.406, 7.523, 18.231], [7.335, 8.886, 23.48], [7.223, -0.054, 19.837], [3.591, 10.314, 15.591], [1.578, 3.407, 15.295], [0.762, 5.23, 17.032], [5.875, 6.635, 19.093], [10.177, 1.743, 15.69], [3.667, 4.471, 11.599], [6.673, 4.058, 9.933], [10.454, 2.522, 19.172], [9.242, 6.864, 14.658], [5.456, 5.953, 12.629], [6.999, 3.683, 15.474], [4.21, 6.479, 15.239], [4.544, 7.895, 17.183], [3.349, 5.794, 17.253], [2.467, 9.589, 17.452], [4.102, 6.778, 16.577], [8.624, 7.048, 17.095], [1.442, 6.987, 15.177], [2.161, 3.7, 18.374], [3.366, 1.871, 14.486], [5.202, 9.053, 14.567], [7.053, 5.093, 10.703], [8.752, 2.776, 13.894]]}, "run_times": ["melt and quench of 2 cells with the learned potential PET-MAD, 64 runs (164 atoms): 2,073 to 5,187 s each on 4 vCPUs (AMD EPYC, Intel Xeon).", "r²SCAN relaxation, 127 runs (164 atoms): 141 to 1,256 s each on 16 vCPUs (AMD EPYC, Intel Xeon).", "HSE06 single point, 4 runs (164 atoms): 614 to 1,033 s each on 16 vCPUs (Intel Xeon)."]}